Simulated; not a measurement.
{"formula": "CsZnPS4", "space_group": "P2_1/m", "property": "spin–orbit splittings at the band edges", "method": {"name": "r²SCAN with spin–orbit coupling", "program": "dft", "known_error": "In our tests on 11 semiconductors with no atom heavier than tellurium, r²SCAN's split-off energies were typically 5% under the measured ones (in Carrier and Wei, arXiv:cond-mat/0403409), while its gaps are usually too narrow, and its spin splittings have had only one test against measurement (Sakano et al., arXiv:1205.3005)."}, "notes": ["The bands, and so the gap, were made self-consistent with spin–orbit coupling, with no atom moved.", "The crystal has an inversion, which with time reversal keeps every level twofold, so no band's spins are split.", "Coordinates of k are in the reciprocal axes of the conventional cell.", "The remaining notes are on the crystal's structure and ground state.", "The gap in r²SCAN+rVV10 is typically 20 to 30% too narrow, by our tests."], "values": {"r²SCAN_gap_without_the_coupling_eV": 2.67, "r²SCAN_gap_with_the_coupling_eV": 2.66, "valence_top_at": "zone-boundary point k = (0, 0, 0.5)", "conduction_bottom_at": "near k = (0.32, 0, −0.55)", "valence_spin_splitting_meV": 0, "valence_spin_splitting_coefficient_α_eV_Å": 0, "conduction_spin_splitting_meV": 0, "conduction_spin_splitting_coefficient_α_eV_Å": 0}, "structure": {"cell": {"a": 5.825, "b": 7.275, "c": 9.285, "beta": 108.27}, "sites": [["Cs", "2e", 0.2058, 0.25, 0.3829], ["Zn", "2e", 0.6537, 0.25, 0.822], ["P", "2e", 0.1458, 0.25, 0.7963], ["S", "2e", 0.8272, 0.25, 0.6179], ["S", "2e", 1.0389, 0.25, 0.986], ["S", "4f", 0.3528, 0.0252, 0.786]], "relaxed_in": "r²SCAN+rVV10", "starting_structure": "a calculated one from the Alexandria database"}, "ground_state": {"method": "r²SCAN+rVV10", "program": "dft", "energy_above_hull_meV_per_atom": 52, "magnetic_order": "none"}, "notes_on_the_results": {"notes": ["Without the coupling, neither edge is a threefold level that lies clear of the other bands, so no split-off energy is given."]}, "run_times": {"this_property": ["r²SCAN single point (14 atoms, 24 k-points): 13 s on 4 vCPUs (Intel Xeon).", "r²SCAN single point (14 atoms, 120 k-points): 10 s on 16 vCPUs (Intel Xeon).", "r²SCAN single point with band energies (14 atoms, 24 k-points, bands at 76 k-points): 14 s on 16 vCPUs (Intel Xeon).", "r²SCAN single point with band energies (14 atoms, 24 k-points, bands at 27 k-points): 24 s on 4 vCPUs (Intel Xeon).", "r²SCAN+SOC single point with band energies (14 atoms, 24 k-points, with a search for the band edges over many further k-points): 18 s on 16 vCPUs (Intel Xeon).", "Together these used 14 vCPU-minutes."]}}